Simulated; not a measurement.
{"formula": "B6Sb", "space_group": "R-3m", "property": "Bader charges", "method": {"name": "r²SCAN, with Bader's analysis of the density", "program": "our DFT code", "known_error": "In our tests on over 100 crystals, our DFT code's and VASP's mean charges of an element differed by 0.01 e in the median, and by about 0.3 e at most, in perchlorates, where our DFT code's match a calculation with all the electrons."}, "notes": ["Sites are numbered by element in the order of the structure's list, and are given only where an element's atoms differ by 0.05 e or more.", "A Bader charge is not an oxidation state: in a salt it's usually smaller, and in an alloy it also counts how the atoms share the space.", "Our own script averages the atoms' charges, and gives any maximum of the density on a bond between two like atoms of a non-metal or metalloid to those atoms.", "The values leave out spin–orbit coupling.", "The remaining notes are on the crystal's structure and ground state.", "The gap in r²SCAN is typically 20 to 30% too narrow, by our tests."], "structure": {"cell": {"a": 6.444, "c": 12.062}, "sites": [["B", "18h", 0.1015, 0.8985, 0.3806], ["B", "18h", 0.1418, 0.8582, 0.5275], ["Sb", "6c", 0, 0, 0.1104]], "relaxed_in": "r²SCAN", "starting_structure": "a calculated one from the Open Quantum Materials Database"}, "values": {"mean_charges_e": {"B": -0.07, "Sb": 0.4}, "charges_of_unlike_sites_e": {"B1": 0.16, "B2": -0.29}, "mean_basin_volumes_Å3": {"B": 8.4, "Sb": 22.0}}, "ground_state": {"method": "r²SCAN", "program": "our DFT code", "energy_above_hull_meV_per_atom": 1, "magnetic_order": "none"}, "run_times": {"this_property": ["Our DFT code, r²SCAN single point with Bader charges (14 atoms, 7×7×7 k-mesh): 42 s on 4 vCPUs (AMD EPYC)."]}}